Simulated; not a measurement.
{"fragment": "CH3CHCHCH2", "formula": "C4H7", "face": "Rh(111)", "about": "Part of a network of reactions for the thermal atomic layer deposition of Rh on itself. The slab was cut from the crystal at rev-vdW-DF2's lattice (a = 3.811 Å), and is 6.6 Å thick, with its lowest 50% of atoms held. In rev-vdW-DF2's tests of this slab with Cl, CO and an adatom, a finer k-mesh than the energies' moved an energy of adsorption by up to 0.01 eV (0.6%), a wider cell (where the site was the same) by 0.04 eV (2.1%), and more held layers by 0.06 eV (3.0%), where the percentages are of those energies' mean size. The clean slab has no moment in rev-vdW-DF2, but r²SCAN+rVV10 has a magnetic state that is 3 meV an atom lower, which isn't used.", "method": "Plane-wave PAW DFT. rev-vdW-DF2 made the structures and vibrations, from starts that learned potentials proposed, and r²SCAN+rVV10, optB88-vdW and RPBE are single points on those structures. optB88-vdW is close kin to rev-vdW-DF2, so their agreement shows little, and RPBE has no dispersion, so it binds large fragments too weakly. A star marks what is adsorbed. Each fragment is alone in its cell on a clean face, where a film that grows is crowded and rough. Energies are electronic, with no zero-point energy unless they say so. The slab is Rh64, with its lowest 32 atoms held, in a cell of 1.01 nm² by 22.5 Å, with a dipole correction. Its k-mesh is 2×2 shifted for structures and 3×3 shifted for energies, which are extrapolated from a Gaussian smearing of 0.2 eV. Each energy had a search for lower electronic states. rev-vdW-DF2's also tested for a magnet, and the other methods have spin only where it found one. Free molecules and solids were relaxed in rev-vdW-DF2 too, in cells and meshes of their own, and each method has one cutoff for them and the slab. Atoms count as bonded within 1.22 times the sum of their covalent radii plus 0.1 Å, and hollows of different stacking aren't told apart. Wavenumbers are with the slab held still, so by the reduced mass the stretch of a bond to one of its atoms is too low, by up to about half where that atom is much the lighter.", "search": "The learned potential PET-MAD relaxed 112 starts, which were made by docking it at random sites. It then tried 64 changes to the lowest. Another learned potential relaxed 144 more starts. DFT relaxed 3 of the proposed structures.", "known_errors": ["Against 9 binding energies of H, O and small molecules on Ru, Rh and Ir, derived from measurements, the mean absolute error was 0.33 eV (29% of the mean size) in rev-vdW-DF2, 0.49 (43%) in r²SCAN+rVV10, 0.33 (29%) in optB88-vdW and 0.29 (25%) in RPBE. In rev-vdW-DF2, all of them were too strong. RPBE's error is mostly that of NH₃ and two alkanes, which it binds too weakly or not at all. In rev-vdW-DF2, 7 differences between them of over 0.2 eV (0.61 on average) were 25% off, and 100% had the right sign. So rev-vdW-DF2 missed our pass mark (0.2 eV and 25%, with differences under 50% off and 85% right in sign). Trends between faces are barely tested. No measured case had a halogen, a precursor or a large ligand, or was on Mo or a compound.", "A random 75 early fragments were searched again, about three times as hard and from another seed. In rev-vdW-DF2 that found a state over 0.1 eV lower (3% of a mean formation energy) in 6 of them, by at most 0.8 eV. The larger ones among them had had about 50 to 65 starts on PET-MAD, where later ones have 112."], "formation_energy_eV": {"reaction": "4 CH4(g) → CH3CHCHCH2* + 4.5 H2(g)", "rev-vdW-DF2": 2.14, "r²SCAN+rVV10": 2.29, "optB88-vdW": 2.13, "RPBE": 3.75, "range": "1.62 eV, 63% of their mean size (0.16 eV without RPBE)", "signs": "agree"}, "in_rev-vdW-DF2": {"bonded": "C to 1 Rh (×3)", "bonds_to_the_slab_Å": {"C1–Rh(s)": [2.1], "C4–Rh(s)": [2.32], "C6–Rh(s)": [2.15]}, "own_bonds_Å": {"C1–C4": 1.45, "C4–C6": 1.43, "C6–C8": 1.51}, "bader_charge_e": -0.06, "bader_charges_e": {"C1": -0.1, "C4": -0.09, "C6": -0.06, "C8": 0.03}, "work_function_eV": {"clean": 5.43, "with_it": 4.65}, "d_band_centre_of_the_bonded_atoms_when_clean_eV": -1.77, "largest_move_of_a_slab_atom_Å": 0.19, "wavenumbers_cm-1": "56 84 93 187 237 288 299 406 462 491 675 829 852 905 936 974 999 1071 1142 1193 1260 1349 1391 1398 1417 1443 2885 2922 2936 2957 2963 2987 3042", "poses_and_their_eV_above_it_on_the_structures_mesh": [["C to 1 Rh (×3)", 0.0], ["C to 1 Rh (×3)", 0.02]], "structure_Å": "C1 0.00 0.00 2.17; H2 0.95 -0.37 2.58; H3 -0.87 -0.56 2.53; C4 -0.15 1.44 2.16; H5 0.77 2.04 2.32; C6 -1.39 2.14 2.32; H7 -2.26 1.51 2.55; C8 -1.42 3.51 2.95; H9 -2.31 4.08 2.65; H10 -1.45 3.41 4.05; H11 -0.53 4.10 2.69; Rh(s) 0.16 -0.29 0.09; Rh(s) -1.18 2.08 0.18"}, "run_times": ["a search for a fragment's poses with the learned potential PET-MAD (75 atoms): 402 s on 16 vCPUs (AMD EPYC).", "relaxations with a learned potential, and not DFT (75 atoms): 18 s on one shared H100.", "rev-vdW-DF2 relaxation of a slab, 4 runs (64 to 75 atoms): 27 to 295 s each on 16 vCPUs (AMD EPYC, Intel Xeon).", "rev-vdW-DF2 single point on a slab, with a search for lower electronic states, 3 runs (64 to 75 atoms): 21 to 254 s each on 16 vCPUs (AMD EPYC).", "r²SCAN+rVV10 single point on a slab, with a search for lower electronic states, 2 runs (64 to 75 atoms): 103 to 334 s each on 16 vCPUs (AMD EPYC, Intel Xeon).", "optB88-vdW single point on a slab, with a search for lower electronic states, 2 runs (64 to 75 atoms): 43 to 61 s each on 16 vCPUs (AMD EPYC).", "RPBE single point on a slab, with a search for lower electronic states, 2 runs (64 to 75 atoms): 26 to 134 s each on 16 vCPUs (AMD EPYC, Intel Xeon).", "rev-vdW-DF2 force constants of an adsorbate by finite differences in the DFT code, 2 runs (75 atoms): 433 to 437 s each on 16 vCPUs (AMD EPYC)."]}